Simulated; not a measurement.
{"reaction": "Ir(EtCp)(cod) + HF → IrF(cod) + EtCpH", "what": "Exchange of EtCp in (1,5-cyclooctadiene)(ethylcyclopentadienyl)iridium with HF, in the gas", "ligands": {"EtCp": "ethylcyclopentadienyl", "cod": "1,5-cyclooctadiene"}, "about": "Each species is calculated as one uncharged molecule in vacuum, in its lowest form found, whatever its form in a real solid, liquid or vapour. Molecules are chosen to fill series, and some have never been made.", "series": ["Exchange of EtCp in Ir(EtCp)(cod) with a co-reactant, in the gas"], "method": {"program": "The DFT code, in Gaussian basis sets, with all electrons and scalar relativity (X2C).", "structures": "Shapes, conformers and spins were searched with the learned potential OrbMol-v2. The lowest few of each spin were then relaxed in PBE0-D3(BJ), which also gave the harmonic vibrations. That used x2c-TZVPPall on C and H, and the energies' basis on other atoms.", "energies": "Single points on those structures, each with a search for lower electronic states, in x2c-TZVPPall (quadruple zeta from K on) with added diffuse functions, and with no counterpoise correction. Open shells are unrestricted, and so is a singlet where that lowers it. Each species has the spin that is lowest in ωB97M-V, which is the main method. ωB97M(2) is a double hybrid. Its second-order term can fail badly for a partly filled d shell, above all in the first row.", "CCSD(T)": "On restricted Hartree–Fock orbitals, in x2c-TZVPPall, plus MP2's change on going to x2c-QZVPPall with added diffuse functions. Hf to Hg instead have cc-pwCVTZ-PP and cc-pwCVQZ-PP, with core potentials. The valence is correlated, with any shells just under it, and the rest is frozen. It isn't extrapolated to a complete basis.", "thermal_terms": "An ideal gas at 1 bar, of rigid rotors with PBE0-D3(BJ)'s unscaled harmonic vibrations. The entropy of modes under about 100 cm⁻¹ is damped by Grimme's formula. Only one conformer counts, so entropies and free energies of floppy molecules are rough. All the methods share these terms, and the spin–orbit shift.", "charges_and_bond_orders": "Intrinsic charges and spin populations come from the DFT code's own form of intrinsic atomic orbitals, and bond orders are Wiberg–Mayer indices in similar orbitals.", "spin_orbit_coupling": "Its shift is that of self-consistent two-component PBE0, in a triple-zeta basis with spin–orbit core potentials on heavy atoms. A light degenerate radical has its first-order lowering instead, and a free F, Cl or Br atom has its hydride's shift plus that lowering (an atom's from the DFT code's built-in PBE atom)."}, "check_against_measurements": "This reaction counts as unchecked, as the check had too few cases like it. On 30 measured exchange enthalpies (nearly all the mean, per ligand, of replacing all of a centre's halides, methyls or hydrides with HF or water), ωB97M-V is off by a mean of 5 kJ/mol (11%), and passes the marks that were set beforehand.", "check_of_the_search": "Of 139 random reactions that were searched again, with 2.5 times the effort and other random starts, 0 of 263 species and 2 of 32 saddles came out over 4 kJ/mol lower. The largest fall in a barrier was 41 kJ/mol (13%). The reaction enthalpies moved by a mean of 0.1 kJ/mol (0.04%). That leaves out 1 whose repeat hadn't ended.", "products_less_reactants": {"enthalpy_at_298_K_kJ_per_mol": {"ωB97M-V": 192.0, "PBE0-D3(BJ)": 186.7, "r²SCAN-D4": 161.8, "ωB97M(2)": 216.8, "CCSD(T)": 196.8}, "agreement": "The 5 values agree on its sign. They span 55 kJ/mol, or 29% of ωB97M-V's.", "its_parts_kJ_per_mol": {"ωB97M-V electronic energy": 193.7, "spin–orbit shift": -1.3, "PBE0-D3(BJ) zero-point energy": 2.7, "heating to 298 K": -3.1}, "PBE0-D3(BJ)_entropy_at_298_K_J_per_mol_K": 64, "ωB97M-V_Gibbs_energy_at_1_bar_kJ_per_mol": {"298 K": 173, "500 K": 159, "700 K": 146}, "D3(BJ)_dispersion's_part_of_PBE0's_value_kJ_per_mol": 25.6}, "barrier": {"path": "One step, in the reactant's spin, in which one molecule of the co-reactant binds to the centre, and passes a hydrogen to the leaving ligand's donor atom. No other mechanism was searched, and one may be faster. Any complex of the two reactants isn't calculated here. Where a Lewis acid meets a base such as NH3 or H2O, the barrier from their complex can be higher by 100 kJ/mol or more.", "search": "It's the lowest found in 32 tries with the learned potential OrbMol-v2, refined in PBE0-D3(BJ). Only the potential's own saddle, which lies close by, was followed downhill to both sides.", "check_against_measurements": "This kind of step is unchecked, as the check had no such case. A check on 9 measured activation energies (of β-hydride elimination from alkyls of B, Al and Ga, and of the decay of SiH4, Si2H6 and GeH4) missed its marks, as only 5 gave a saddle in PBE0. With ωB97M-V added for such saddles, 9 of the same cases give one, and ωB97M-V is off by a mean of 10 kJ/mol (6.3%), and most on Si2H6, whose saddle lies under its products. Its changes between like molecules are 83% off, and too few are clear for a verdict.", "notes": ["In enthalpy the saddle lies below the separate products, so parting those takes more than this barrier."], "from_the_separate_reactants_to_the_saddle_without_tunnelling": {"enthalpy_at_298_K_kJ_per_mol": {"ωB97M-V": 107.4, "PBE0-D3(BJ)": 95.8, "r²SCAN-D4": 64.1, "ωB97M(2)": 116.9, "CCSD(T)": 114.0}, "agreement": "The 5 values agree on its sign. They span 53 kJ/mol, or 49% of ωB97M-V's.", "its_parts_kJ_per_mol": {"ωB97M-V electronic energy": 117.2, "spin–orbit shift": -0.6, "PBE0-D3(BJ) zero-point energy": -4.9, "heating to 298 K": -4.2}, "PBE0-D3(BJ)_entropy_at_298_K_J_per_mol_K": -143, "ωB97M-V_Gibbs_energy_at_1_bar_kJ_per_mol": {"298 K": 150, "500 K": 180, "700 K": 210}, "D3(BJ)_dispersion's_part_of_PBE0's_value_kJ_per_mol": -7.4}, "saddle_in_PBE0-D3(BJ)": {"imaginary_wavenumber_cm⁻¹": 793, "breaking": [{"bond": "F–H", "length_Å": 1.149, "order": 0.38}, {"bond": "Ir–C", "length_Å": 3.199, "order": 0.03}], "forming": [{"bond": "C–H", "length_Å": 1.396, "order": 0.36}, {"bond": "Ir–F", "length_Å": 2.099, "order": 0.25}], "moving_hydrogen's_intrinsic_charge_e": 0.38, "centre's_intrinsic_charge_e": 0.77, "atoms_Å": "Ir 0.000 0.000 0.000; C -0.806 0.826 2.984; C 0.395 0.137 2.615; C 1.787 0.553 2.957; C 2.165 1.934 2.438; C 0.015 -1.060 1.964; C -1.428 -1.143 1.994; C -1.910 -0.037 2.649; H -0.841 1.627 3.711; H 2.485 -0.191 2.565; H 1.898 0.534 4.048; H 1.487 2.700 2.819; H 3.179 2.202 2.739; H 2.106 1.957 1.348; H 0.675 -1.907 1.834; H -2.016 -1.947 1.577; H -2.953 0.215 2.785; C -0.921 -0.792 -2.734; C 0.051 -1.913 -2.355; C 0.487 -1.804 -0.903; C 1.665 -1.113 -0.502; C 2.592 -0.375 -1.434; C 1.834 0.565 -2.372; C 0.565 1.070 -1.717; C -0.699 0.449 -1.908; H -0.859 -0.566 -3.805; H -1.944 -1.128 -2.550; H -0.425 -2.881 -2.516; H 0.931 -1.901 -3.002; H 0.183 -2.641 -0.280; H 2.168 -1.483 0.390; H 3.216 -1.081 -1.997; H 3.276 0.211 -0.815; H 2.469 1.411 -2.638; H 1.590 0.064 -3.311; H 0.553 2.130 -1.477; H -1.573 1.090 -1.807; F -0.941 1.759 0.653; H -0.950 1.507 1.774"}}, "rates": {"method": "Transition-state theory for this one path, with no tunnelling or recrossing, for a free precursor molecule in 100 Pa of the co-reactant. It's capped where the step or its reverse would outrun the collisions of hard spheres 5 Å across. Where the two bind by over about 90 kJ/mol, most of the precursor can be held as their complex, and reacts more slowly than this. It's the forward rate alone, in the high-pressure limit, so a small molecule at a reactor's pressure can be far slower, and a surface far faster. The rates aren't checked against measurements, and an error of 10 kJ/mol changes one 8-fold at 300 °C. The methods share their entropies, whose error can be tenfold too, and isn't in the spread.", "200 °C": {"log10_of_the_rate_per_s": {"ωB97M-V": -11.1, "PBE0-D3(BJ)": -10.5, "r²SCAN-D4": -7.8, "ωB97M(2)": -13.8, "CCSD(T)": -11.6}, "spread_across_methods_in_powers_of_ten": 6.1, "in_ωB97M-V": {"set_by": "the products' parting", "ΔH_kJ_per_mol": 190, "log10_of_the_prefactor_of_exp(−ΔH/RT)_per_s": 9.8}}, "300 °C": {"log10_of_the_rate_per_s": {"ωB97M-V": -7.4, "PBE0-D3(BJ)": -7.0, "r²SCAN-D4": -4.7, "ωB97M(2)": -9.7, "CCSD(T)": -8.0}, "spread_across_methods_in_powers_of_ten": 5.0, "in_ωB97M-V": {"set_by": "the products' parting", "ΔH_kJ_per_mol": 188, "log10_of_the_prefactor_of_exp(−ΔH/RT)_per_s": 9.7}}, "400 °C": {"log10_of_the_rate_per_s": {"ωB97M-V": -5.9, "PBE0-D3(BJ)": -5.0, "r²SCAN-D4": -2.5, "ωB97M(2)": -6.8, "CCSD(T)": -6.4}, "spread_across_methods_in_powers_of_ten": 4.3, "in_ωB97M-V": {"set_by": "the saddle", "ΔH_kJ_per_mol": 107, "log10_of_the_prefactor_of_exp(−ΔH/RT)_per_s": 2.4}}}, "species": [{"species": "Ir(EtCp)(cod)", "name": "(1,5-cyclooctadiene)(ethylcyclopentadienyl)iridium", "formula": "C15H21Ir", "spin": "singlet", "spins_tried": ["singlet", "triplet"], "starts_relaxed": {"by the learned potential": 58, "by DFT, until clearly higher": 5}, "in_PBE0-D3(BJ)": {"bonds_to_the_centre": [{"ligand": "EtCp", "count": 1, "binds": "by 5 of its 5 possible donor atoms", "distances_Å": {"Ir–C": [2.2, 2.212, 2.224, 2.263, 2.285]}, "sum_of_those_bonds'_orders": 1.24, "ligand's_intrinsic_charge_e": -0.36}, {"ligand": "cod", "count": 1, "binds": "by 4 of its 4 possible donor atoms", "distances_Å": {"Ir–C": [2.094, 2.097, 2.103, 2.103]}, "sum_of_those_bonds'_orders": 2.27, "ligand's_intrinsic_charge_e": -0.47}], "angles_degrees": {"EtCp–Ir–cod": [179]}, "centre's_charge_e": {"intrinsic": 0.82, "Bader": 0.56}, "dipole_moment_D": 1.25, "highest_filled_level_eV": -5.56, "orbital_gap_eV": 5.35, "zero_point_energy_kJ_per_mol": 851.4, "entropy_at_298_K_J_per_mol_K": 506, "strongest_harmonic_infrared_bands_[cm⁻¹,km/mol]": [[3008, 136], [3058, 133], [3092, 44], [3113, 57], [3129, 115]], "atoms_Å": "Ir 0.000 0.000 0.000; C -1.621 -0.254 1.483; C -1.304 1.143 1.487; C -2.249 2.249 1.148; C -1.583 3.471 0.541; C 0.048 1.255 1.882; C 0.565 -0.060 2.125; C -0.488 -0.999 1.926; H -2.587 -0.664 1.229; H -2.789 2.538 2.057; H -3.005 1.859 0.462; H -1.036 3.197 -0.363; H -2.323 4.230 0.284; H -0.873 3.926 1.235; H 0.610 2.172 1.963; H 1.564 -0.288 2.462; H -0.440 -2.064 2.083; C 1.465 1.492 -2.206; C 0.154 1.095 -2.879; C -0.819 0.503 -1.871; C -0.924 -0.909 -1.645; C -0.060 -1.934 -2.341; C 1.423 -1.593 -2.221; C 1.698 -0.778 -0.967; C 1.736 0.654 -0.979; H 2.308 1.445 -2.908; H 1.398 2.534 -1.881; H -0.301 1.967 -3.353; H 0.329 0.378 -3.685; H -1.740 1.070 -1.751; H -1.914 -1.280 -1.391; H -0.361 -2.051 -3.391; H -0.245 -2.897 -1.860; H 2.014 -2.510 -2.193; H 1.771 -1.043 -3.098; H 2.359 -1.263 -0.254; H 2.428 1.119 -0.280"}}, {"species": "HF", "name": "hydrogen fluoride", "formula": "HF", "smiles": "F", "spin": "singlet"}, {"species": "IrF(cod)", "name": "(1,5-cyclooctadiene)fluoroiridium", "formula": "C8H12FIr", "spin": "singlet", "spins_tried": ["singlet", "triplet"], "starts_relaxed": {"by the learned potential": 46, "by DFT, until clearly higher": 3}, "in_PBE0-D3(BJ)": {"bonds_to_the_centre": [{"ligand": "F", "count": 1, "distances_Å": {"Ir–F": 1.937}, "bond_order": 0.44, "relaxed_force_constant_N_per_m": 333, "ligand's_intrinsic_charge_e": -0.65}, {"ligand": "cod", "count": 1, "binds": "by 4 of its 4 possible donor atoms", "distances_Å": {"Ir–C": [2.032, 2.037, 2.072, 2.089]}, "sum_of_those_bonds'_orders": 2.71, "ligand's_intrinsic_charge_e": -0.15}], "angles_degrees": {"F–Ir–cod": [142]}, "centre's_charge_e": {"intrinsic": 0.8, "Bader": 0.73}, "dipole_moment_D": 3.69, "highest_filled_level_eV": -6.27, "orbital_gap_eV": 4.41, "zero_point_energy_kJ_per_mol": 486.6, "entropy_at_298_K_J_per_mol_K": 404, "strongest_harmonic_infrared_bands_[cm⁻¹,km/mol]": [[568, 64], [579, 90], [3031, 67], [3070, 59], [3118, 52]], "atoms_Å": "Ir 0.000 0.000 0.000; F 0.580 1.059 1.514; C 0.601 -0.421 -2.893; C 1.894 -0.842 -2.190; C 1.841 -0.506 -0.712; C 1.402 -1.442 0.292; C 0.902 -2.830 -0.003; C -0.167 -2.823 -1.100; C -0.929 -1.510 -1.106; C -0.576 -0.420 -1.946; H 0.406 -1.057 -3.765; H 0.716 0.596 -3.275; H 2.747 -0.337 -2.645; H 2.075 -1.912 -2.311; H 2.555 0.245 -0.380; H 1.826 -1.311 1.287; H 0.477 -3.228 0.921; H 1.739 -3.488 -0.266; H 0.283 -2.993 -2.080; H -0.862 -3.650 -0.942; H -1.978 -1.587 -0.825; H -1.390 0.243 -2.247"}}, {"species": "EtCpH", "name": "1-ethylcyclopentadiene", "formula": "C7H10", "smiles": "CCC1=CC=CC1", "spin": "singlet"}], "run_times": ["search over shapes, conformers and spins, with the learned potential OrbMol-v2, 4 runs (2 to 37 atoms): 10 to 334 s each on 4 vCPUs (AMD EPYC, Intel Xeon).", "PBE0-D3(BJ) relaxations and vibrations, in the DFT code, 2 runs (22 to 37 atoms): 363 to 965 s each on 16 vCPUs (AMD EPYC).", "single points in four functionals, with PBE0's charges and bond orders, in the DFT code, 3 runs (22 to 39 atoms): 307 to 436 s each on 16 vCPUs (AMD EPYC).", "PBE0-D3(BJ) relaxations and vibrations, in the DFT code (2 atoms): 4 s on 4 vCPUs (AMD EPYC).", "single points in four functionals, with PBE0's charges and bond orders, in the DFT code (2 atoms): 9 s on 4 vCPUs (AMD EPYC).", "PBE0-D3(BJ) relaxations and vibrations, in the DFT code (17 atoms): 26 s on 8 vCPUs (AMD EPYC).", "single points in four functionals, with PBE0's charges and bond orders, in the DFT code (17 atoms): 40 s on 8 vCPUs (AMD EPYC).", "PBE0 single points without and with spin–orbit coupling, in the DFT code, 2 runs (37 to 39 atoms): 26 to 27 s each on 16 vCPUs (AMD EPYC).", "CCSD(T) in a triple-zeta basis, and MP2 in a quadruple-zeta one, in the DFT code, 3 runs (22 to 39 atoms): 31 to 236 s each on one H200.", "PBE0 single points without and with spin–orbit coupling, in the DFT code, 2 runs (2 to 17 atoms): 3 to 6 s each on 4 vCPUs (AMD EPYC).", "CCSD(T) in a triple-zeta basis, and MP2 in a quadruple-zeta one, in the DFT code (2 atoms): 3 s on 4 vCPUs (AMD EPYC).", "PBE0 single points without and with spin–orbit coupling, in the DFT code (22 atoms): 25 s on 8 vCPUs (AMD EPYC).", "CCSD(T) in a triple-zeta basis, and MP2 in a quadruple-zeta one, in the DFT code (17 atoms): 94 s on 16 vCPUs (AMD EPYC).", "search for the saddle point, with the learned potential OrbMol-v2 (39 atoms): 1,817 s on 4 vCPUs (AMD EPYC).", "PBE0-D3(BJ) saddle search and vibrations, in the DFT code (39 atoms): 489 s on 16 vCPUs (AMD EPYC)."]}